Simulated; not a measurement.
{"material": "amorphous SiO₂/largely crystalline HfO₂ with an oxide layer of 75% Ag and 25% Mg", "family": "dipole layers between amorphous silica and largely crystalline hafnia", "design": {"dopant": "Mg", "codopant": "Ag", "share": 75}, "added_cations_1e14_per_cm2": {"Ag": 5.44, "Mg": 1.81}, "method": "Learned potentials made this structure. NEP89 quenched the two films, and PET-MAD relaxed them, and then, with every mass set to 25 u, melted the middle of the stack at 5000 K, held it at 3200 K for 4.5 ps, cooled it to 1400 K in 9 ps and then to 100 K, and relaxed it. r²SCAN at 500 eV (PAW, Γ point, dipole correction) then relaxed it for up to 12 steps, towards 0.12 eV/Å. Atoms tagged 0 stayed where the potentials put them, and those tagged 2 moved as one body. The undoped stacks' and crystalline oxides' values were calculated beforehand in the DFT code, with the same PAW files. A threshold shift is the vacuum step of a blank, which is the same stack with a layer of HfO₂, less this stack's.", "check_against_measurements": "This method missed its check: for six elements, differences between mean shifts were 0.32 V off, where 0.25 was allowed and predicting no change gives 0.44. That supports a large change's direction, and not its size. The other quantities are unchecked. No measured shift was compared for Ag.", "limits": "There is no silicon channel, gate metal or fixed charge, and the layer was put at the interface by hand. The potentials have no explicit long-range electrostatics. PET-MAD's energies favour large dipoles more than r²SCAN's do, so it probably exaggerates differences between layers. The slab's free faces can set its gap. The melt's height is fixed by an assumed volume for each oxide, which the added thickness mostly repeats.", "note": "This is one small glass. Its step scatters from glass to glass by 0.6 to 1.2 V, depending on the layer, so only the mean of many is a prediction. A state's shares are as the DFT code divides it among the atoms, and another division would give other shares.", "zero_of_the_shifts": "The blank only adds HfO₂ to HfO₂, which should shift nothing, yet its vacuum step lies 0.26 ± 0.05 V from that of the stack with no layer, for an unknown cause. So the zero of these shifts is unsure by about that much, and those from the blank were mostly more negative than the measured ones.", "threshold_shift_of_all_cells_V": {"mean": -0.831, "standard_error": 0.078, "cells": 123, "mean_from_the_stack_with_no_layer": -0.569}, "r2SCAN": {"vacuum_step_hafnia_less_silica_eV": -1.112, "slab_gap_eV": 2.492, "highest_filled_state_shares": {"O": 0.42, "Si": 0.01, "Hf": 0.02, "Ag": 0.55, "Mg": 0.0}, "lowest_empty_state_shares": {"O": 0.39, "Si": 0.01, "Hf": 0.06, "Ag": 0.53, "Mg": 0.01}, "threshold_shift_V": -0.515, "largest_force_left_eV_per_angstrom": 0.09, "dopants": {"Ag": {"effective_coordination_number": 2.72, "oxygen_bond_angstrom": 2.254, "share_of_its_oxygens_on_Si": 0.47, "share_of_its_oxygens_on_Hf": 0.73}, "Mg": {"effective_coordination_number": 4.53, "oxygen_bond_angstrom": 2.041, "share_of_its_oxygens_on_Si": 0.11, "share_of_its_oxygens_on_Hf": 0.89}}, "Si_O_Si_bridges": 46, "oxygens_on_one_Si": 5, "O_O_bonds": 0}, "structure_from_the_learned_potentials": {"cell_angstrom": [10.5, 10.5, 28.0], "elements": "O O O Si O Si Si Si O O O O O O Si O Si Si O O O O O O Si O Si O O Si Si Si O Si O O O Si Si O O O O O O O O Si O O O Si O Si O O O O O O Si O Si O Si O Si O Si O Si O O O O O O O Hf O O O O O O Hf Hf Hf O Hf O Hf O O Hf O O O O O O O O O O Hf O O Hf O O O O Hf O Hf Hf O O O O Hf O Hf O O Hf O O O Hf Hf O O Hf Hf Hf Hf O Hf Hf O O Hf Ag Ag Ag O Ag Ag Mg O Mg O O O Ag", "tags": "1010001111111110011110001100010101011111001110111010111000000010011100001121121121221222111112221212112112221122111122222121122111112122222122211111111111111", "positions_angstrom": [[6.004, 7.691, 11.299], [4.009, 0.845, 5.691], [1.49, 3.627, 11.776], [4.506, 9.771, 5.806], [3.148, 3.468, 6.158], [2.521, 4.906, 6.755], [3.992, 5.195, 9.602], [9.05, 2.944, 9.216], [5.639, 10.204, 12.364], [9.856, 5.036, 11.496], [8.107, 2.8, 13.05], [9.858, 9.36, 13.011], [3.496, 6.516, 10.45], [8.698, 7.178, 12.415], [5.06, 1.275, 12.374], [4.399, 2.02, 8.051], [7.486, 9.611, 5.997], [3.858, 2.172, 9.648], [3.457, 0.91, 12.903], [2.275, 1.807, 9.83], [7.872, 9.558, 11.406], [7.993, 0.663, 5.856], [10.472, 0.589, 6.24], [8.596, 8.468, 5.583], [6.288, 9.311, 11.223], [7.93, 6.45, 10.016], [9.773, 7.464, 6.139], [3.448, 8.718, 5.095], [9.188, 4.302, 8.268], [1.194, 2.25, 10.916], [3.411, 1.947, 6.754], [8.494, 5.889, 11.445], [0.634, 7.739, 5.249], [0.822, 5.056, 12.266], [2.069, 1.305, 7.412], [1.101, 0.902, 11.899], [1.414, 6.512, 11.792], [9.119, 8.636, 11.8], [2.286, 7.534, 10.89], [7.824, 3.045, 10.279], [2.666, 6.396, 6.047], [0.243, 10.16, 8.636], [9.898, 8.42, 10.41], [3.759, 3.717, 10.156], [0.845, 5.125, 13.866], [9.349, 5.873, 6.066], [5.896, 9.788, 9.736], [2.209, 10.356, 12.627], [1.641, 7.943, 9.456], [8.902, 1.745, 8.134], [4.601, 1.244, 10.702], [9.834, 4.478, 6.78], [5.601, 5.264, 9.842], [7.237, 3.351, 11.78], [10.31, 2.527, 10.143], [1.863, 9.152, 6.935], [10.144, 7.732, 7.716], [6.03, 9.548, 5.224], [9.42, 3.087, 5.974], [0.948, 4.583, 6.929], [9.185, 1.55, 6.534], [3.348, 5.159, 8.112], [6.312, 6.686, 10.017], [7.209, 9.273, 7.56], [2.166, 7.961, 5.82], [5.768, 2.783, 12.011], [0.202, 8.56, 9.016], [7.286, 4.977, 11.992], [1.078, 0.036, 7.296], [4.611, 9.432, 7.404], [5.838, 8.989, 8.358], [5.655, 7.423, 8.747], [0.643, 2.401, 17.15], [3.593, 3.079, 18.398], [1.577, 4.21, 22.853], [3.262, 4.174, 15.653], [7.987, 8.015, 18.358], [4.016, 0.701, 22.903], [9.66, 0.952, 17.474], [8.802, 3.596, 15.804], [1.612, 2.463, 20.896], [7.805, 0.386, 17.965], [1.576, 0.71, 22.849], [6.829, 7.704, 22.854], [0.215, 0.705, 19.246], [5.454, 4.204, 21.38], [0.206, 4.206, 21.377], [8.122, 5.953, 22.477], [0.654, 4.166, 19.168], [6.813, 2.297, 18.677], [9.368, 7.829, 15.549], [9.734, 7.407, 17.533], [5.491, 9.066, 16.976], [4.019, 4.203, 22.904], [5.454, 0.702, 21.381], [9.267, 0.706, 22.905], [2.787, 8.126, 18.313], [1.614, 9.454, 20.895], [6.339, 4.687, 14.615], [9.27, 4.205, 22.903], [0.199, 9.458, 17.164], [0.344, 7.662, 19.212], [9.585, 2.458, 21.087], [6.132, 2.761, 16.821], [9.454, 0.584, 15.484], [8.12, 9.453, 22.479], [9.59, 9.458, 21.09], [4.337, 2.453, 21.09], [6.52, 9.465, 18.649], [3.456, 5.703, 17.97], [6.864, 5.955, 20.894], [9.588, 5.955, 21.084], [5.837, 6.041, 17.071], [4.527, 4.218, 17.152], [5.575, 7.658, 19.252], [9.959, 4.109, 17.398], [8.119, 2.455, 22.48], [4.339, 9.452, 21.087], [6.865, 9.449, 20.896], [6.828, 4.207, 22.85], [1.578, 7.704, 22.847], [7.053, 2.978, 14.892], [1.615, 5.952, 20.891], [10.406, 9.494, 14.949], [8.713, 5.626, 18.039], [4.339, 5.952, 21.087], [0.203, 0.708, 21.38], [5.657, 0.724, 19.284], [2.702, 0.534, 18.486], [6.053, 4.227, 19.123], [1.556, 9.522, 18.799], [1.885, 2.321, 18.8], [9.27, 7.703, 22.9], [8.754, 2.692, 18.337], [0.206, 7.704, 21.375], [5.457, 7.702, 21.38], [2.87, 5.952, 22.476], [2.869, 2.454, 22.478], [4.019, 7.702, 22.904], [6.901, 6.117, 18.784], [2.87, 9.451, 22.478], [6.862, 2.453, 20.897], [6.826, 0.703, 22.85], [4.192, 7.442, 17.156], [4.779, 6.067, 14.354], [9.396, 1.128, 12.782], [5.466, 10.488, 15.427], [2.527, 8.968, 11.73], [7.208, 7.008, 15.458], [3.162, 2.498, 14.416], [1.752, 6.02, 18.876], [3.265, 7.154, 15.444], [1.96, 5.632, 15.425], [0.591, 5.861, 16.947], [1.668, 9.96, 14.1], [5.649, 1.568, 14.054], [9.194, 5.422, 14.536]]}, "structure_after_r2SCAN": {"cell_angstrom": [10.5, 10.5, 28.0], "elements": "O O O Si O Si Si Si O O O O O O Si O Si Si O O O O O O Si O Si O O Si Si Si O Si O O O Si Si O O O O O O O O Si O O O Si O Si O O O O O O Si O Si O Si O Si O Si O Si O O O O O O O Hf O O O O O O Hf Hf Hf O Hf O Hf O O Hf O O O O O O O O O O Hf O O Hf O O O O Hf O Hf Hf O O O O Hf O Hf O O Hf O O O Hf Hf O O Hf Hf Hf Hf O Hf Hf O O Hf Ag Ag Ag O Ag Ag Mg O Mg O O O Ag", "tags": "1010001111111110011110001100010101011111001110111010111000000010011100001121121121221222111112221212112112221122111122222121122111112122222122211111111111111", "positions_angstrom": [[5.993, 7.628, 11.287], [4.009, 0.845, 5.691], [1.457, 3.555, 11.744], [4.506, 9.771, 5.806], [3.148, 3.468, 6.158], [2.521, 4.906, 6.755], [3.974, 5.161, 9.604], [9.034, 2.939, 9.209], [5.589, 10.124, 12.33], [9.821, 4.959, 11.36], [8.062, 2.714, 12.968], [9.896, 9.249, 12.925], [3.488, 6.474, 10.46], [8.675, 7.094, 12.34], [5.004, 1.191, 12.326], [4.399, 2.02, 8.051], [7.486, 9.611, 5.997], [3.828, 2.145, 9.636], [3.404, 0.804, 12.835], [2.248, 1.776, 9.812], [7.857, 9.497, 11.409], [7.993, 0.663, 5.856], [10.472, 0.589, 6.24], [8.596, 8.468, 5.583], [6.279, 9.245, 11.209], [7.903, 6.395, 9.95], [9.773, 7.464, 6.139], [3.448, 8.718, 5.095], [9.188, 4.302, 8.268], [1.151, 2.176, 10.898], [3.411, 1.947, 6.754], [8.464, 5.816, 11.364], [0.634, 7.739, 5.249], [0.755, 4.981, 12.18], [2.069, 1.305, 7.412], [1.054, 0.818, 11.862], [1.358, 6.432, 11.716], [9.103, 8.552, 11.742], [2.256, 7.473, 10.864], [7.768, 3.016, 10.219], [2.666, 6.396, 6.047], [0.243, 10.16, 8.636], [9.872, 8.359, 10.352], [3.73, 3.686, 10.158], [0.698, 5.051, 13.77], [9.349, 5.873, 6.066], [5.901, 9.77, 9.739], [2.146, 10.264, 12.601], [1.646, 7.919, 9.427], [8.902, 1.745, 8.134], [4.569, 1.191, 10.662], [9.834, 4.478, 6.78], [5.583, 5.225, 9.8], [7.186, 3.29, 11.722], [10.269, 2.476, 10.139], [1.863, 9.152, 6.935], [10.144, 7.732, 7.716], [6.03, 9.548, 5.224], [9.42, 3.087, 5.974], [0.948, 4.583, 6.929], [9.185, 1.55, 6.534], [3.348, 5.159, 8.112], [6.292, 6.645, 9.99], [7.209, 9.273, 7.56], [2.166, 7.961, 5.82], [5.721, 2.715, 11.989], [0.214, 8.555, 8.998], [7.261, 4.914, 11.941], [1.078, 0.036, 7.296], [4.611, 9.432, 7.404], [5.838, 8.989, 8.358], [5.655, 7.423, 8.747], [0.472, 2.187, 16.989], [3.405, 2.871, 18.211], [1.404, 3.972, 22.678], [3.137, 4.028, 15.491], [7.811, 7.792, 18.185], [3.843, 0.463, 22.728], [9.485, 0.748, 17.328], [8.677, 3.41, 15.66], [1.439, 2.226, 20.721], [7.63, 0.175, 17.801], [1.403, 0.472, 22.674], [6.656, 7.467, 22.679], [0.042, 0.478, 19.082], [5.281, 3.967, 21.205], [0.032, 3.969, 21.202], [7.949, 5.716, 22.302], [0.482, 3.937, 19.017], [6.641, 2.071, 18.511], [9.269, 7.635, 15.391], [9.561, 7.189, 17.372], [5.357, 8.842, 16.788], [3.846, 3.965, 22.729], [5.28, 0.465, 21.206], [9.094, 0.468, 22.73], [2.624, 7.916, 18.134], [1.441, 9.217, 20.72], [6.187, 4.566, 14.476], [9.096, 3.967, 22.728], [0.053, 9.247, 17.027], [0.17, 7.438, 19.048], [9.412, 2.22, 20.912], [5.99, 2.587, 16.663], [9.313, 0.355, 15.345], [7.947, 9.215, 22.304], [9.417, 9.22, 20.915], [4.164, 2.215, 20.915], [6.357, 9.243, 18.48], [3.296, 5.503, 17.81], [6.691, 5.718, 20.719], [9.415, 5.718, 20.909], [5.677, 5.831, 16.907], [4.379, 4.023, 17.006], [5.399, 7.44, 19.078], [9.799, 3.904, 17.259], [7.946, 2.217, 22.305], [4.166, 9.214, 20.912], [6.692, 9.212, 20.721], [6.655, 3.969, 22.675], [1.405, 7.466, 22.672], [6.913, 2.874, 14.762], [1.442, 5.714, 20.716], [10.358, 9.306, 14.872], [8.541, 5.412, 17.88], [4.166, 5.715, 20.912], [0.03, 0.471, 21.205], [5.483, 0.492, 19.11], [2.532, 0.316, 18.304], [5.862, 4.004, 18.959], [1.402, 9.301, 18.636], [1.716, 2.094, 18.629], [9.097, 7.466, 22.725], [8.576, 2.478, 18.178], [0.033, 7.466, 21.2], [5.284, 7.465, 21.205], [2.697, 5.714, 22.301], [2.696, 2.217, 22.304], [3.846, 7.464, 22.729], [6.728, 5.9, 18.61], [2.697, 9.214, 22.303], [6.689, 2.216, 20.722], [6.653, 0.466, 22.675], [4.039, 7.236, 16.991], [4.595, 5.918, 14.118], [9.37, 1.046, 12.825], [5.362, 10.327, 15.308], [2.484, 8.884, 11.719], [7.009, 6.896, 15.219], [3.001, 2.328, 14.335], [1.58, 5.806, 18.704], [3.097, 6.983, 15.291], [1.81, 5.468, 15.319], [0.437, 5.65, 16.818], [1.633, 9.876, 14.087], [5.562, 1.448, 13.99], [9.035, 5.285, 14.416]]}, "run_times": ["melt and quench of 2 cells with the learned potential PET-MAD, 64 runs (157 atoms): 2,581 to 6,597 s each on 4 vCPUs (AMD EPYC, Intel Xeon).", "r²SCAN relaxation, 125 runs (157 atoms): 120 to 1,118 s each on 16 vCPUs (AMD EPYC, Intel Xeon).", "HSE06 single point, 4 runs (157 atoms): 373 to 488 s each on 16 vCPUs (AMD EPYC)."]}